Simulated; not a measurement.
{"formula": "SrLa3Ru", "space_group": "Cmmm", "property": "optical response and colour of a metal", "method": {"name": "r²SCAN", "program": "dft", "known_error": "In our tests on 21 metals, its reflectance near 633 nm missed the measured one by 4 percentage points in the median, but by 19 to 28 in copper, TiN and AuAl₂, and in an earlier test by 38 in VN."}, "notes": ["The spectrum is that of independent particles, without local fields or spin–orbit coupling. The free electrons' damping isn't calculated, but taken as 0.1 eV. The transitions between bands are smeared by 0.1 eV, and their lifetimes, which would smooth peaks and dips, are left out.", "A reflectance is a flat surface's at normal incidence, and the colour is that of its mirror reflection in daylight. They and ε are means over polarisations. The film is free-standing and has that mean ε, and the sunlight is AM1.5G. The sphere is far smaller than the wavelength, and a value for a range is a mean over photon energy. The dip is the lowest clear local minimum from 390 to 750 nm, and its place is only rough.", "r²SCAN misplaces the f levels of La, so the transitions from or to them are unreliable.", "The lowest plasmon is taken as the first energy at which ε₁ rises through zero with an ε₂ under 2, or under 5 if that zero is sharp. The strongest peak of energy loss can lie far higher. Over 8 eV ε₁ often grazes zero, so the plasmon can be many eV wide, and another zero could have counted. Its energy hasn't been tested against measurement."], "structure": {"cell": {"a": 8.21, "b": 16.23, "c": 5.706}, "sites": [["Sr", "4i", 0, 0.1253, 0], ["La", "4f", 0.25, 0.25, 0.5], ["La", "4h", 0.2702, 0, 0.5], ["La", "4i", 0, 0.3738, 0], ["Ru", "4j", 0, 0.3598, 0.5]], "relaxed_in": "r²SCAN", "starting_structure": "a calculated one from the Alexandria database"}, "values": {"unscreened_plasma_energy_of_free_electrons_eV": 2.32, "least_unscreened_plasma_energy_over_polarisations_eV": 2.17, "polarisation_of_plasmon_and_onset": "along c", "lowest_plasmon_eV": 9.52, "interband_onset_eV": null, "reflectance_percent": {"450 nm": 50, "550 nm": 53, "633 nm": 52, "650 nm": 52}, "permittivity_at_633_nm": {"ε1": -1.2, "ε2": 17}, "dip_in_reflectance": {"wavelength_nm": 400, "reflectance_percent": 50}, "interband_ε2": {"0.5 eV": 60, "0.75 eV": 39, "1 eV": 31, "1.25 eV": 26, "1.5 eV": 20, "2 eV": 17, "3 eV": 11, "5 eV": 3.8}, "plasmonic_quality_−ε1/ε2_at_633_nm": 0.07, "colour_CIELAB": {"L*": 78, "a*": -1, "b*": 2, "C*": 2}, "sunlight_absorbed_by_an_opaque_piece_percent": 43, "daylight_through_a_10_nm_film_percent": 28, "width_of_hyperbolic_range_eV": 0.0, "absorption_of_a_small_sphere_in_water_um2_per_um3": {"400 to 700 nm": 19, "700 to 1350 nm": 6.5}, "mean_interband_ε2_from_800_to_2500_nm": 32}, "ground_state": {"method": "r²SCAN", "program": "dft", "energy_above_hull_meV_per_atom": 55, "magnetic_order": "none"}, "notes_on_the_results": {"notes": ["The free electrons' plasma energy is 2.32 eV (2.2 along a, 2.3 along b and 2.5 along c). The plasmon is given for light polarised along c, where the crystal conducts best. With the transitions between bands, the lowest plasmon lies at 9.52 eV, where that polarisation's ε₁ rises through zero and ε₂, with the free electrons' part, is 0.34.", "Up to 8 eV, the mean ε₂ of the transitions between bands has a local peak of 3.1 at 6.6 eV. For light polarised along c, the ε₂ of the transitions between bands is already over 1 at 0.3 eV, the lowest energy that is looked at, so no onset is given. A clear window, in which it stays under 1 just above the plasmon, is looked for only where the plasmon lies under 5 eV.", "At 633 nm, depending on the polarisation, it reflects 54% along a, 50% along b and 52% along c, a contrast of 4 points.", "The absorption of a small sphere of it in water has no strong, clear peak between 0.5 and 5 eV, but rises to 138 μm² per μm³ by 5 eV. The sphere's plasmon needs ε₁ near −3.5 and a small ε₂."]}, "run_times": {"this_property": ["r²SCAN single point with independent-particle optics (10 atoms, 160 k-points, 80-point k-mesh for the optics, 252 bands, k·p interpolation between the k-points): 3.2 min on 4 vCPUs (AMD EPYC)."]}}